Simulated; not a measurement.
{"material": "amorphous Fe₇₂Co₁₈P₁₀", "nominal_atomic_percent": {"Co": 18.0, "Fe": 72.0, "P": 10.0}, "how_its_cells_were_made": "The learned potential PET-OMat-S 1.0 cooled 4 melts of about 100 atoms (starting temperature 1600 to 1700 K) at 18 to 19 K/ps, with its pressure corrected to DFT's, to 45% of their starting temperature, and then to 300 K in a few ps. VASP, in r²SCAN at one k-point, with collinear spin from a ferromagnetic start, then relaxed each glass's atoms and volume at 0 K. So fast a quench leaves more disorder than a real glass has, and the composition may really crystallise or unmix.", "cell": "Number 1 of 4. One cell's values scatter about the glass's.", "atoms_in_the_cell": {"Co": 18, "Fe": 72, "P": 10}, "structure": {"method": "A learned potential's quench, relaxed in r²SCAN by VASP.", "cubic_cell_side_angstrom": 10.574, "positions_angstrom": {"Co": [[8.05, 9.46, 9.0], [4.9, 1.41, 6.47], [7.47, 7.72, 4.81], [8.14, 2.61, 3.48], [10.56, 0.41, 6.07], [2.84, 7.37, 7.14], [9.97, 7.0, 5.39], [1.17, 2.08, 5.03], [7.79, 0.66, 2.1], [2.35, 9.44, 8.45], [8.72, 5.36, 10.1], [1.72, 10.3, 4.17], [7.04, 5.58, 8.21], [3.01, 1.78, 0.59], [3.59, 8.05, 3.17], [8.82, 2.65, 1.16], [4.35, 5.59, 3.61], [4.9, 8.67, 1.07]], "Fe": [[2.0, 6.5, 4.9], [6.91, 3.78, 9.85], [3.09, 2.12, 8.54], [2.38, 0.44, 6.6], [4.28, 10.09, 4.78], [5.3, 1.79, 9.52], [2.82, 3.11, 6.43], [9.58, 0.28, 0.11], [4.96, 6.54, 7.61], [2.25, 5.71, 10.56], [9.55, 2.62, 5.53], [6.21, 5.39, 5.65], [7.46, 1.07, 10.09], [3.65, 10.55, 2.48], [0.13, 6.8, 1.17], [6.24, 6.91, 2.86], [0.64, 2.66, 7.53], [3.81, 7.65, 9.53], [0.1, 5.64, 3.48], [1.95, 1.89, 2.81], [7.06, 2.79, 5.77], [10.1, 0.91, 3.13], [6.32, 5.17, 1.05], [3.44, 1.64, 4.52], [1.15, 7.37, 9.14], [4.55, 9.09, 7.0], [4.15, 3.71, 10.5], [6.42, 4.23, 3.44], [3.36, 10.24, 10.42], [0.04, 4.48, 0.85], [8.56, 4.8, 2.18], [6.47, 9.81, 5.46], [10.38, 9.6, 8.38], [8.78, 4.1, 7.38], [1.4, 10.55, 1.49], [4.99, 7.56, 5.15], [4.82, 3.47, 5.02], [1.59, 3.39, 9.83], [2.41, 8.17, 1.1], [9.89, 9.28, 4.55], [4.29, 6.41, 1.21], [9.28, 7.18, 8.12], [10.44, 3.32, 3.26], [5.74, 9.57, 9.59], [3.69, 5.32, 5.97], [6.68, 0.23, 7.62], [6.47, 2.73, 1.45], [5.07, 3.82, 7.65], [10.03, 9.22, 1.91], [2.21, 5.98, 2.4], [0.59, 4.48, 5.77], [0.15, 5.08, 8.89], [0.47, 2.13, 0.99], [0.81, 8.67, 6.43], [9.59, 2.86, 9.52], [1.05, 8.08, 3.35], [2.41, 4.07, 4.04], [2.71, 4.96, 8.24], [5.87, 1.43, 3.75], [4.31, 3.02, 2.49], [1.02, 0.99, 9.34], [9.37, 8.09, 10.3], [8.71, 9.29, 6.64], [9.0, 7.32, 3.07], [6.74, 8.05, 7.36], [5.53, 0.5, 1.11], [8.63, 4.82, 4.68], [8.25, 0.69, 5.03], [7.42, 9.19, 0.92], [5.85, 9.41, 3.08], [9.09, 1.08, 7.83], [6.74, 7.26, 9.88]], "P": [[8.07, 9.46, 3.38], [2.24, 3.81, 1.52], [8.13, 6.31, 6.39], [8.02, 6.79, 1.13], [5.06, 5.54, 9.61], [0.83, 6.37, 7.07], [2.77, 8.62, 5.28], [4.23, 0.2, 8.31], [7.2, 2.46, 8.09], [0.84, 9.3, 10.34]]}}, "density": {"method": "The volume that VASP's r²SCAN gave after the learned potential's quench.", "known_error": "Against 31 measured amorphous metals it was 3% high on average, and its root-mean-square error in a change was 9%.", "g_per_cm3": 7.57}}